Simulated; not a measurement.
{"formula": "ZnO", "space_group": "F-43m", "property": "Seebeck coefficient against doping and temperature", "of": {"carriers": "holes"}, "method": {"name": "Boltzmann equation at a constant relaxation time, on r²SCAN's bands with spin–orbit coupling", "program": "The DFT code and BoltzTraP2 26.3.1"}, "notes": ["BoltzTraP2 interpolated the bands from 114 k-points that symmetry leaves distinct, and misses further points near the edges by about 1 meV.", "Each mass is that of one parabolic band with as many holes and the same conductivity or Seebeck coefficient.", "While one sign of carrier conducts, the coefficient depends on how the relaxation time changes with energy, and not on its length. The second set of values has scattering in proportion to the density of states, which in doped crystals missed measurements by more, nearly always falling short, and sometimes had the wrong sign.", "Doping only moves the Fermi level in the static crystal's bands, which is crude at 10²¹ per cm³. Phonon drag and polarons are left out, and whether the crystal can be so doped or so heated isn't calculated.", "The remaining notes are on the crystal's structure and ground state.", "A real form can lie above another if it is made at high pressure or temperature. DFT can also misrank two forms, as r²SCAN puts rutile above anatase, and hcp Co above bcc.", "The gap of an oxide of Zn, Cd, In or tetravalent Sn in r²SCAN is often half the real one."], "caution": "Some of these results are doubtful; see the notes after them.", "values": {"net_doping_per_cm3": [1e+18, 1e+19, 1e+20, 1e+21], "seebeck_coefficient_microvolt_per_K": {"300 K": [662, 465, 275, 111], "600 K": [762, 564, 367, 180], "900 K": [740, 616, 419, 228]}, "seebeck_coefficient_with_scattering_by_density_of_states_microvolt_per_K": {"300 K": [537, 344, 183, 79], "600 K": [686, 490, 299, 136], "900 K": [-468, 500, 360, 179]}, "conductivity_over_relaxation_time_1e18_per_ohm_m_s": {"300 K": [0.016, 0.16, 1.6, 17], "600 K": [0.017, 0.17, 1.7, 17], "900 K": [0.017, 0.17, 1.7, 17]}, "undoped_seebeck_coefficient_microvolt_per_K": {"600 K": -710, "900 K": -447}, "undoped_seebeck_coefficient_with_scattering_by_density_of_states_microvolt_per_K": {"600 K": -895, "900 K": -582}, "undoped_conductivity_over_relaxation_time_1e18_per_ohm_m_s": {"600 K": 0.00016, "900 K": 0.011}, "undoped_carriers_of_each_sign_per_cm3": {"600 K": 1100000000000000.0, "900 K": 8e+16}, "fermi_level_below_the_valence_band_top_eV": {"300 K": [-0.11, -0.05, 0.01, 0.11], "600 K": [-0.3, -0.18, -0.06, 0.09], "900 K": [-0.51, -0.33, -0.15, 0.05]}, "conductivity_mass_in_electron_masses": {"300 K": [1.8, 1.8, 1.8, 1.7], "600 K": [1.7, 1.7, 1.7, 1.7], "900 K": [1.7, 1.7, 1.7, 1.7]}, "seebeck_mass_in_electron_masses": {"300 K": [3.7, 3.7, 3.9, 4.1], "600 K": [4.0, 4.0, 4.0, 4.0], "900 K": [4.0, 4.0, 4.0, 4.0]}, "highest_power_factor_over_relaxation_time_1e10_W_per_m_K2_s": {"300 K": 21, "600 K": 54, "900 K": 86}, "doping_at_that_power_factor_per_cm3": {"300 K": 8e+20, "600 K": 1e+21, "900 K": 1e+21}, "seebeck_coefficient_at_that_power_factor_microvolt_per_K": {"300 K": 125, "600 K": 180, "900 K": 228}, "gap_of_these_bands_eV": 1.1}, "structure": {"cell": {"a": 4.553}, "sites": [["Zn", "4a", 0, 0, 0], ["O", "4c", 0.25, 0.25, 0.25]], "relaxed_in": "r²SCAN", "starting_structure": "a calculated one from the Materials Project"}, "ground_state": {"method": "r²SCAN", "program": "dft", "energy_above_hull_meV_per_atom": 9, "magnetic_order": "none"}, "notes_on_the_results": {"notes": ["The undoped crystal's own electrons and holes change the coefficient by 10 μV/K or more up to 10¹⁸ per cm³ at 900 K, and the second set's often at heavier doping and lower temperature too. Those values hang on the gap, and on giving electrons and holes the same relaxation time. r²SCAN usually makes a gap too narrow. HSE06 gives these bands a gap of 2.39 eV.", "The bands have a gap of 1.10 eV, against a gap of 1.13 eV without spin–orbit coupling.", "Within 0.3 eV of their top, the valence bands have maxima at Γ (one valley) and at Γ (one valley, shared by 2 bands, 0.04 eV lower).", "The undoped values hang on the gap, and the coefficient above all on the assumption that electrons and holes have the same relaxation time. At 600 and 900 K they hold only for a perfect crystal, since a real one's defects can outnumber so few carriers. At 600 K the coefficient can be tens of μV/K off, since the sums count no state over 18 kT from the Fermi level. At 300 K the gap is too wide for the sums to give them.", "The highest power factor is sought among the dopings of 10¹⁷ to 10²¹ per cm³ that give the coefficient the carriers' own sign, and leave the Fermi level within 0.5 eV of the gap. At 600 and 900 K it is still rising at one of those limits.", "The remaining notes are on the crystal's structure and ground state.", "The crystal lies 9 meV per atom above another structure of this formula, a measured one (COD 2300450) in space group P6_3mc."], "on_the_method": {"known_error": "In our only tests with gaps over 1 eV in r²SCAN, on three oxides and TiCoSb, whose gaps reach 2.2 eV, it fell short of all 14 measured coefficients, typically by a third."}}, "run_times": {"this_property": ["r²SCAN+SOC single point with band energies, 4 runs (2 atoms, 7×7×7 k-mesh): from 5 s (bands at 72 k-points) to 12 s (bands at 54 k-points) on 4 vCPUs, summing to 34 s.", "BoltzTraP2, band interpolation and Boltzmann transport (2 atoms, 8 bands, 114 irreducible k-points): 39 s on 4 vCPUs (AMD EPYC).", "BoltzTraP2, band interpolation and search for valleys (2 atoms, 8 bands, 114 irreducible k-points): 50 s on 4 vCPUs (AMD EPYC).", "Together these used 8.2 vCPU-minutes."]}}